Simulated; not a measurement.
{"formula": "Mn3SnO8", "space_group": "P2", "property": "a calculation that gave no result", "of": {"calculation": "magnetocrystalline anisotropy", "settings": {"functional": "r2SCAN", "self-consistent": false}}, "method": {"name": "magnetocrystalline anisotropy, for the crystal as relaxed in r²SCAN+U (U = 1.7 eV on Mn)", "program": "dft"}, "notes": ["The remaining notes are on the crystal's structure and ground state.", "In our tests on oxides, the gap in r²SCAN with a U missed measured ones by 0.5 eV on average, and was about as often too wide as too narrow.", "r²SCAN+U can choose the wrong magnetic order, or give one to a crystal that really has none."], "structure": {"cell": {"a": 4.418, "b": 5.418, "c": 4.922, "beta": 91.23}, "sites": [["Mn", "1a", 0, 0, 0], ["Mn", "1b", 0, 0.7101, 0.5], ["Mn", "1c", 0.5, 0.5132, 0], ["Sn", "1d", 0.5, 0.1996, 0.5], ["O", "2e", 0.2144, 0.9637, 0.6804], ["O", "2e", 0.2388, 0.7527, 0.1767], ["O", "2e", 0.2601, 0.2527, 0.1504], ["O", "2e", 0.2636, 0.487, 0.6776]], "relaxed_in": "r²SCAN+U (U = 1.7 eV on Mn)", "starting_structure": "a calculated one from the Alexandria database"}, "ground_state": {"method": "r²SCAN+U", "program": "dft", "energy_above_hull_meV_per_atom": 59, "magnetic_order": "antiferromagnetic"}, "notes_on_the_results": {"notes": ["The anisotropy is not settled, since the spins' response to spin–orbit coupling comes out unstable. An unstable response may be the method's fault, or the calculated collinear order may be no minimum."]}, "run_times": {"this_calculation": ["r²SCAN single point with force-theorem magnetic anisotropy, stopped by an error, 3 runs (24 atoms, 48 k-points, spin-polarised): 58 s to 1.7 min each on 16 vCPUs (AMD EPYC), summing to 3.7 min."]}}